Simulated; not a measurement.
{"formula": "Ti2Mn2RhIrSi2", "space_group": "P-4m2", "property": "electric field gradients and quadrupole couplings", "method": {"name": "r²SCAN", "program": "dft", "known_error": "These runs use's own PAW data, which differ from the ground state's."}, "notes": ["The gradients are for atoms at rest. Vzz is the tensor's principal value of largest size. A coupling is the size of eQVzz/h, for the isotope's tabulated quadrupole moment Q (Stone, IAEA, INDC(NDS)-0833, 2021). A site's number counts its element's sites in the structure's order.", "Spin–orbit coupling is left out, which can move the gradients at and beside Ir. In our tests it moved some heavy elements' by next to nothing, and Bi's in Bi₂Se₃ by over half.", "The remaining notes are on the crystal's structure and ground state.", "In an intermetallic compound, boride, carbide or silicide of a transition metal, the gap in r²SCAN can be too wide as well as too narrow."], "caution": "Some of these results are doubtful; see the notes after them.", "values": {"sites": {"Ti": {"Vzz_1e21_V_per_m2": 0.88, "asymmetry": 0.97, "isotope": "49Ti", "quadrupole_coupling_size_MHz": 5.25, "highest_NQR_line_MHz": 1.01}, "Mn1": {"Vzz_1e21_V_per_m2": -0.064, "asymmetry": 0.0, "isotope": "55Mn", "quadrupole_coupling_size_MHz": 0.513, "highest_NQR_line_MHz": 0.154}, "Mn2": {"Vzz_1e21_V_per_m2": 0.043, "asymmetry": 0.0, "isotope": "55Mn", "quadrupole_coupling_size_MHz": 0.346, "highest_NQR_line_MHz": 0.104}, "Rh": {"Vzz_1e21_V_per_m2": 0.25, "asymmetry": 0.0}, "Ir": {"Vzz_1e21_V_per_m2": -0.57, "asymmetry": 0.0, "Vzz_axis": "along c", "isotope": "191Ir", "quadrupole_coupling_size_MHz": 11.3, "highest_NQR_line_MHz": 5.64}, "Si": {"Vzz_1e21_V_per_m2": 0.094, "asymmetry": 0.74}}}, "structure": {"cell": {"a": 4.149, "c": 5.868}, "sites": [["Ti", "2g", 0, 0.5, 0.2479], ["Mn", "1a", 0, 0, 0], ["Mn", "1c", 0.5, 0.5, 0.5], ["Rh", "1b", 0.5, 0.5, 0], ["Ir", "1d", 0, 0, 0.5], ["Si", "2g", 0, 0.5, 0.7499]], "relaxed_in": "r²SCAN", "starting_structure": "a calculated one from the Open Quantum Materials Database"}, "ground_state": {"method": "r²SCAN", "program": "dft", "energy_above_hull_meV_per_atom": 73, "magnetic_order": "none"}, "notes_on_the_results": {"notes": ["By Löwdin's projections in the DFT code, Ir's d orbitals hold 8.03 electrons, and dxy + dx²−y² − (dxz + dyz)/2 − dz² is −0.01, with z along the axis of Vzz. These counts move charge from anions to cations, so they compare only between sites with like neighbours, and to about 0.03 electron. A positive imbalance makes Vzz more positive, but uneven p orbitals, which aren't counted, often outweigh it.", "The gradient at Ir is less sure than the known error says.", "Where the asymmetry is near 1, Vzz's sign and axis say little."]}, "run_times": {"this_property": ["r²SCAN single point with electric field gradients (8 atoms, 392 k-points): 13 s on 4 vCPUs (Intel Xeon).", "r²SCAN single point (8 atoms, 392 k-points): 21 s on 4 vCPUs (AMD EPYC).", "Together these used 2.3 vCPU-minutes."]}}